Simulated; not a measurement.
{"formula": "Y2PdAu", "space_group": "Amm2", "property": "Mössbauer parameters", "of": {"nucleus": "197Au"}, "method": {"name": "r²SCAN", "program": "dft", "known_error": "Those of linear gold(I) were 11 to 38% too small, and those of square-planar gold(III) up to 1.9 mm/s off, most of all where the measured one is near zero."}, "notes": ["Spin–orbit coupling is left out, which can move the gradients at and beside Au. In our tests it moved some heavy elements' by next to nothing, and Bi's in Bi₂Se₃ by over half.", "The line was fitted to shifts from −1.47 to +2.45 mm/s, so one outside that range may be further off."], "structure": {"cell": {"a": 4.624, "b": 3.767, "c": 10.613}, "sites": [["Y", "2a", 0, 0, 0], ["Y", "2b", 0.5, 0, 0.2756], ["Pd", "2a", 0, 0, 0.7244], ["Au", "2b", 0.5, 0, 0.554]], "relaxed_in": "r²SCAN", "starting_structure": "a calculated one from the Open Quantum Materials Database"}, "values": {"sites": {"Au": {"isomer_shift_mm_per_s": null, "quadrupole_splitting_mm_per_s": -2.12, "Vzz_1e21_V_per_m2": -18.9, "asymmetry": 0.59, "Vzz_axis": "along a"}}}, "ground_state": {"method": "r²SCAN", "program": "dft", "energy_above_hull_meV_per_atom": 0, "magnetic_order": "none"}, "notes_on_the_results": {"notes": ["The parameters are for atoms at rest. Velocities are for the γ ray of 77.3 keV. The splitting has the sign of eQVzz, for the ground level's tabulated quadrupole moment Q of +547 mb (Stone, IAEA, INDC(NDS)-0833, 2021).", "At Au the isomer shift comes out as +7.06 mm/s.", "By Löwdin's projections in the DFT code, Au's d orbitals hold 9.57 electrons, and dxy + dx²−y² − (dxz + dyz)/2 − dz² is +0.01, with z along the axis of Vzz. These counts move charge from anions to cations, so they compare only between sites with like neighbours, and to about 0.03 electron. A positive imbalance makes Vzz more positive, but uneven p orbitals, which aren't counted, often outweigh it.", "The isomer shift is against a source in Pt, from the density at the nucleus by a straight line that is fitted to the measured shifts of 12 sites. It misses those by nearly a fifth of their range, so the shift isn't given as a value."]}, "run_times": {"this_property": ["r²SCAN single point with electric field gradients (4 atoms, 11,232 k-points): 37 s on 16 vCPUs (Intel Xeon).", "r²SCAN single point with electric field gradients on a coarser k-mesh as a check (4 atoms, 4,224 k-points): 64 s on 4 vCPUs (Intel Xeon).", "r²SCAN single point (4 atoms, 2,352 k-points): 45 s on 4 vCPUs (AMD EPYC).", "Together these used 17 vCPU-minutes."]}}